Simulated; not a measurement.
{"title": "On fluorinated rutile SnO₂(110), with 9.3 F per nm², one Sn atom takes 2 acnac in exchange for the surface's halide", "sort": "ligand exchange", "process": "A model of a step in thermal atomic layer etching. Materials and reagents are varied systematically, so this pair needn't be a known or workable etch.", "surface": "fluorinated rutile SnO₂(110), with 9.3 F per nm². The reacting atom is one of the top Sn atoms, chosen for its bonds to F. It starts with 5 O and 1 F as neighbours, of which 1 F is terminal.", "notation": "Each energy is that of its equation's right side less the left, so it's negative where energy is released. What isn't in square brackets is a gas. acnac is 4-iminopent-2-en-2-olate.", "series": [{"series": "On fluorides and fluorinated surfaces, a metal atom takes 2 acnac in exchange for the surface's halide", "what_changes": "the surface", "here": "fluorinated rutile SnO₂(110), with 9.3 F per nm²"}, {"series": "On fluorinated rutile SnO₂(110), with 9.3 F per nm², one Sn atom takes 2 of an anionic ligand in exchange for the surface's halide", "what_changes": "the ligand", "here": "acnac"}, {"series": "On fluorinated rutile SnO₂(110), with 9.3 F per nm², one Sn atom takes one acnac after another", "what_changes": "their number", "here": 2}], "method": {"slab": "The slab was cut from the bulk crystal, with 4 trilayers, of which the lowest 2 are held. Some of the top layer's O were each exchanged for two F, at places that were sought with the learned potential PET-MAD and ranked in r²SCAN+rVV10. Its back has the same ending, which is held too. For this record DFT relaxed all but the 78 held atoms of the slab's 156 (Sn₄₈O₈₄F₂₄), in a periodic cell of 11.71 by 11.71 Å at 70° (1.29 nm²) that is 35 Å high.", "dft": "Plane-wave PAW DFT in our DFT code, with a cutoff of 570 eV (around which the plane waves fade out), the Γ point alone, Gaussian smearing of 0.02 eV and a dipole correction. Each gas is one molecule in a box, at the same cutoff. Structures were converged on r²SCAN+rVV10's own forces, to 0.03 eV/Å unless a doubt says otherwise, by our optimiser, in which a learned potential only chooses the next point. Each energy is then a single point with a search for lower electronic states, magnetic ones included. The values in HSE06-D3(BJ), rev-vdW-DF2, RPBE and ωB97M-V are such single points on r²SCAN+rVV10's structures, and not those methods' own minima or saddles. RPBE has no dispersion term, so can put a state that dispersion binds, as it does a large adsorbed molecule, far too high.", "search": "Each changed surface was searched with the potential PET-MAD-S 1.6, learned from r²SCAN without spin, with D3(BJ) added, in 144 to 768 relaxations from random starts, short hot dynamics, ligands placed anew and hops of anions. Only forms in which every ligand is whole and bonded to the reacting atom, and no other metal atom has moved by over 1.6 Å, were counted. Those counts include a deeper search, from new starts and with more moves of anions, for the surface with 2 acnac on its Sn atom and 2 F fewer and the surface without its Sn atom and 4 F. The vacancy was also searched without the limit on moves, which gained 0.1 eV at most. More starts were then made from these states' forms and their relatives' (with other ligands, or more or fewer, on this slab or a like one), and most were first relaxed and ranked with a second learned potential. Such a start led DFT to the given form of [the surface with 2 acnac on its Sn atom and 2 F fewer]. This record's counts and times leave out that ranking, and the starts that weren't kept. Molecules' shapes and spins were searched with the learned potential OrbMol-v2. DFT relaxed the lowest one or few of each, and its own lowest is given. A lower form may exist."}, "known_errors": ["This sort missed our check against the temperatures at which chlorosilanes and TiCl₄ begin to etch fluoride powders, which tests only an order. Over 17 cases, the energy of an atom's whole removal from one flat face in r²SCAN+rVV10 put 28 of 38 like pairs (74%) in the measured order, where the mark was 75% and chance gives 50%. Those cases rest on seven slabs, and no other ligand or sort of surface was tested.", "A search with twice the effort and another seed led DFT to a form of one of the changed surfaces over 0.1 eV lower in 11 of 46 repeated cases (by up to 1.33 eV). Those repeats were made without any deeper search. On halides, slabs with 1.5 to 2.1 times the atoms changed 12 cases' energies by 0.076 eV on average (2.1% of their mean size), and by at most 0.22. VASP, on the same structures and where it found the same total moments, changed 26 cases' energies by 0.035 eV on average (1.3% of their mean size), and by at most 0.18. A finer k-mesh changed 24 cases' energies by 0.007 eV on average (0.2% of their mean size), and by at most 0.08.", "With two or more ligands on the atom, one search alone can miss a far lower form. ", "Molecules and crystals passed our check of the changes between like cases, against measured or tabulated enthalpies, which include the vibrations that these energies lack. r²SCAN+rVV10's mean errors, with their shares of the enthalpies' mean size, were 0.17 eV (5%) for 19 sublimations of halides, 0.10 eV (9%) for 13 gaseous dimers and adducts, 0.31 eV (33%) for 9 gas reactions that each exchange two to four F for Cl (half of it from InF₃ alone) and 0.33 eV (35%) for 4 reactions that form gaseous acetylacetonates. In the first two groups its values mostly lie above the enthalpies. On r²SCAN+rVV10's structures the four shares were 4, 8, 50 and 52% in HSE06-D3(BJ); 11, 10, 39 and 46% in rev-vdW-DF2; 43, 42, 41 and 53% in RPBE; 4, 5, 35 and 24% in ωB97M-V.", "Energies are electronic ones, extrapolated to no smearing, with no zero-point, thermal or entropy terms and no spin–orbit coupling. They hold for this slab and coverage, and the slab's size wasn't varied for this case.", "These are differences between minima. No barrier was calculated, nor any decomposition of the ligands, and each gas is the one written molecule, though some would condense or form larger ones."], "doubts": ["Binding on this face changes with the number of layers. On the bare slab, split water is bound about 0.1 eV (6%) more weakly than with five or six.", "Some of these results are doubtful; see the notes after them."], "values": [{"quantity": "energy to take up the last ligand from its acid", "definition": "[the surface with 1 acnac on its Sn atom and 1 F fewer] + Hacnac → [the surface with 2 acnac on its Sn atom and 2 F fewer] + HF", "eV": {"r²SCAN+rVV10": -0.08, "HSE06-D3(BJ)": -0.22, "rev-vdW-DF2": -0.25, "RPBE": 0.2}, "agreement": "The 3 methods with dispersion agree on the sign, and span 0.17 eV. RPBE, without dispersion, has the opposite sign to r²SCAN+rVV10."}, {"quantity": "energy for the atom to leave with its ligands", "definition": "[the surface with 2 acnac on its Sn atom and 2 F fewer] → [the surface without its Sn atom and 4 F] + SnF₂(acnac)₂", "eV": {"r²SCAN+rVV10": 4.92, "HSE06-D3(BJ)": 4.9, "rev-vdW-DF2": 4.01, "RPBE": 0.99}, "agreement": "The 3 methods with dispersion agree on the sign, and span 0.91 eV, or 18% of r²SCAN+rVV10's value. RPBE, without dispersion, has the same sign as r²SCAN+rVV10."}, {"quantity": "energy for the atom to leave as its plain halide", "definition": "[the starting surface] → [the surface without its Sn atom and 4 F] + SnF₄", "eV": {"r²SCAN+rVV10": 5.96, "HSE06-D3(BJ)": 5.73, "rev-vdW-DF2": 4.69, "RPBE": 2.67, "ωB97M-V": 5.98}, "agreement": "The 4 methods with dispersion agree on the sign, and span 1.29 eV, or 22% of r²SCAN+rVV10's value. RPBE, without dispersion, has the same sign as r²SCAN+rVV10."}, {"quantity": "energy of the whole removal from this site", "definition": "[the starting surface] + 2 Hacnac → [the surface without its Sn atom and 4 F] + SnF₂(acnac)₂ + 2 HF", "eV": {"r²SCAN+rVV10": 4.85, "HSE06-D3(BJ)": 4.68, "rev-vdW-DF2": 3.84, "RPBE": 2.39, "ωB97M-V": 4.87}, "agreement": "The 4 methods with dispersion agree on the sign, and span 1.03 eV, or 21% of r²SCAN+rVV10's value. RPBE, without dispersion, has the same sign as r²SCAN+rVV10."}], "notes": ["In the search for the surface with 1 acnac on its Sn atom and 1 F fewer, the learned potential met a form 0.32 eV below its own lowest, in which a ligand broke up or bonded to another atom than a metal's, and which DFT didn't calculate. That form was passed over, so the state may be metastable.", "In the search for the surface with 2 acnac on its Sn atom and 2 F fewer, the learned potential met a form 0.30 eV below the given one, in which a ligand broke up or bonded to another atom than a metal's, and which DFT didn't calculate. That form was passed over, so the state may be metastable.", "With 2 acnac, 2 of the surface's own O have changed site. That state's energy includes this, on which the methods can differ much.", "With 2 acnac, the Sn atom has moved 2.2 Å from its site, and is already partly removed."], "states": {"about": "All of these are r²SCAN+rVV10's, unless a key names another method. An atom's number is its place in the cell, and a bonded neighbour is any atom within about 1.3 times the sum of the covalent radii. A slab's gap and edges are those of the whole thin slab at its k-points, surface states and underside included, so they aren't the material's own. Where a molecule has no bound empty level, its LUMO is a state of its box. The dipole is the whole cell's, and is positive where its positive end is on top. Numbers differ from state to state. Positions are those of the reacting atom, its ligands and their bonded neighbours, or of the atoms around a vacancy, with the vacuum along +z.", "each": [{"state": "the starting surface", "formula": "Sn₄₈O₈₄F₂₄", "bonded_neighbours_Å": {"Sn139": "F151 1.90, O109 2.09, O123 2.09, O131 2.09, O127 2.09, O121 2.09"}, "bonds_that_tie_it_to_the_surface_Å": {"Sn139": [2.09, 2.09, 2.09, 2.09, 2.09]}, "bader_charges_e": {"Sn139": 2.65}, "gap_eV": {"r²SCAN+rVV10": 2.17, "HSE06-D3(BJ)": 3.29}, "band_edges_from_the_vacuum_eV": {"r²SCAN+rVV10": {"highest_filled": -9.93, "lowest_empty": -7.76}, "HSE06-D3(BJ)": {"highest_filled": -10.93, "lowest_empty": -7.64}}, "dipole_e_Å": -0.01, "positions_Å": "O109 7.16 0.92 16.07; O121 9.24 0.74 18.04; O123 6.62 -1.09 18.04; O127 5.08 1.10 18.04; O131 7.70 2.94 18.04; Sn139 7.16 0.92 18.15; F151 7.16 0.92 20.05"}, {"state": "the surface with 1 acnac on its Sn atom and 1 F fewer", "formula": "Sn₄₈C₅H₈NO₈₅F₂₃", "other_starts_relaxed_by_dft_lie_higher_by_eV": [0.0, 0.0, 0.0], "bonded_neighbours_Å": {"Sn139": "O131 2.05, O127 2.09, O121 2.11, O109 2.11, O123 2.12, N162 2.11"}, "bonds_that_tie_it_to_the_surface_Å": {"Sn139": [2.05, 2.09, 2.11, 2.11, 2.12]}, "ligands'_bonds_to_metal_atoms_Å": ["acnac: O156–Sn136 2.10, N162–Sn139 2.11"], "rise_from_its_starting_place_Å": 0.03, "bader_charges_e": {"Sn139": 2.56, "O156": -1.22, "N162": -1.29, "sum over the ligands": -0.38}, "gap_eV": {"r²SCAN+rVV10": 0.5, "HSE06-D3(BJ)": 1.08}, "dipole_e_Å": 1.25}, {"state": "the surface with 2 acnac on its Sn atom and 2 F fewer", "formula": "Sn₄₈C₁₀H₁₆N₂O₈₆F₂₂", "other_starts_relaxed_by_dft_lie_higher_by_eV": [0.9, 0.91, 1.19, 1.19, 1.2], "bonded_neighbours_Å": {"Sn139": "O170 2.06, O121 2.09, O131 2.14, O127 2.25, N161 2.07, N176 2.13"}, "bonds_that_tie_it_to_the_surface_Å": {"Sn139": [2.09, 2.14, 2.25]}, "ligands'_bonds_to_metal_atoms_Å": ["acnac: O155–Sn144 2.05, N161–Sn139 2.07", "acnac: O170–Sn139 2.06, N176–Sn139 2.13"], "rise_from_its_starting_place_Å": 1.75, "bader_charges_e": {"Sn139": 2.52, "O155": -1.27, "N161": -1.34, "O170": -1.23, "N176": -1.34, "sum over the ligands": -0.92}, "gap_eV": {"r²SCAN+rVV10": 0.94, "HSE06-D3(BJ)": 1.56}, "band_edges_from_the_vacuum_eV": {"r²SCAN+rVV10": {"highest_filled": -5.77, "lowest_empty": -4.83}, "HSE06-D3(BJ)": {"highest_filled": -6.23, "lowest_empty": -4.67}}, "dipole_e_Å": 2.09, "positions_Å": "O121 5.29 3.66 19.24; O127 5.09 1.13 18.42; O131 7.67 2.97 18.35; Sn139 6.49 2.08 19.90; Sn144 9.69 2.78 18.14; O155 9.39 2.30 20.12; C156 9.98 1.70 21.11; C157 11.27 2.24 21.59; C158 9.40 0.60 21.71; C159 8.25 -0.11 21.32; C160 8.04 -1.44 21.98; N161 7.33 0.27 20.46; H162 11.64 1.69 22.45; H163 12.02 2.22 20.80; H164 11.15 3.30 21.84; H165 9.96 0.15 22.52; H166 8.94 -2.05 21.87; H167 7.86 -1.28 23.04; H168 7.20 -1.98 21.55; H169 6.60 -0.43 20.34; O170 7.17 3.41 21.30; C171 6.37 4.17 22.00; C172 6.95 5.49 22.39; C173 5.08 3.84 22.36; C174 4.38 2.66 22.02; C175 2.98 2.52 22.51; N176 4.90 1.71 21.27; H177 6.80 6.19 21.56; H178 6.46 5.91 23.27; H179 8.02 5.39 22.56; H180 4.53 4.58 22.93; H181 2.34 3.18 21.91; H182 2.61 1.50 22.39; H183 2.88 2.83 23.55; H184 4.30 0.91 21.10"}, {"state": "Hacnac", "formula": "C₅H₉NO", "bonded_neighbours_Å": {"H1": "N8 1.02"}, "bader_charges_e": {"H1": 0.51, "O2": -1.21, "N8": -1.28}}, {"state": "HF", "formula": "HF", "bonded_neighbours_Å": {"H1": "F2 0.92"}, "bader_charges_e": {"H1": 0.72, "F2": -0.72}}, {"state": "the surface without its Sn atom and 4 F", "formula": "Sn₄₇O₈₄F₂₀", "other_starts_relaxed_by_dft_lie_higher_by_eV": [0.21, 0.46], "bonded_neighbours_Å": {"O109": "Sn85 1.97, Sn90 1.98", "O121": "Sn135 1.94, Sn143 1.95", "O131": "Sn136 1.94, Sn143 1.95", "O123": "Sn139 1.95, Sn133 1.95", "O127": "Sn139 1.95, Sn134 1.95", "Sn139": "O123 1.95, O127 1.95, O110 2.01, O126 2.16, O129 2.16", "Sn143": "O131 1.95, O121 1.95, O111 2.01, O122 2.11, O132 2.11", "Sn133": "O123 1.95, O128 2.04, O117 2.05, O115 2.06, F144 2.09, F149 2.15"}, "gap_eV": {"r²SCAN+rVV10": 1.68, "HSE06-D3(BJ)": 2.74}, "dipole_e_Å": 1.01, "positions_Å": "O109 7.17 0.92 16.01; O121 9.44 0.78 18.42; O123 6.51 -1.29 18.44; O127 4.86 1.07 18.44; O131 7.81 3.11 18.42; Sn133 7.75 -2.73 18.02; Sn139 4.66 -0.83 18.03; Sn143 9.67 2.67 18.02"}, {"state": "SnF₂(acnac)₂", "formula": "SnC₁₀H₁₆N₂O₂F₂", "other_starts_relaxed_by_dft_lie_higher_by_eV": [0.14], "bonded_neighbours_Å": {"Sn1": "F3 1.95, F2 1.95, O19 2.10, O4 2.10, N10 2.11, N25 2.11"}, "bader_charges_e": {"Sn1": 2.65, "F2": -0.76, "F3": -0.76, "O4": -1.24, "N10": -1.32, "O19": -1.24, "N25": -1.32}, "homo_lumo_gap_eV": {"r²SCAN+rVV10": 3.62, "HSE06-D3(BJ)": 4.42}, "positions_Å": "Sn1 8.23 11.15 10.90; F2 6.37 11.28 10.36; F3 7.93 11.32 12.81; O4 10.26 10.74 11.28; C5 10.79 9.62 11.60; C6 12.23 9.72 12.01; C7 10.17 8.38 11.57; C8 8.84 8.12 11.18; C9 8.36 6.70 11.23; N10 8.00 9.06 10.81; H11 12.67 8.76 12.25; H12 12.30 10.38 12.88; H13 12.80 10.20 11.21; H14 10.76 7.52 11.86; H15 8.03 6.47 12.25; H16 7.52 6.55 10.55; H17 9.16 6.00 10.98; H18 7.07 8.73 10.57; O19 8.79 11.19 8.88; C20 8.93 12.22 8.12; C21 9.11 11.89 6.66; C22 8.94 13.55 8.53; C23 8.80 14.01 9.85; C24 8.84 15.49 10.08; N25 8.63 13.22 10.88; H26 9.96 11.21 6.55; H27 8.22 11.35 6.31; H28 9.26 12.77 6.05; H29 9.08 14.30 7.76; H30 7.83 15.90 9.94; H31 9.15 15.72 11.10; H32 9.50 15.99 9.38; H33 8.53 13.68 11.78"}, {"state": "SnF₄", "formula": "SnF₄", "bonded_neighbours_Å": {"Sn1": "F5 1.88, F4 1.88, F2 1.88, F3 1.88"}, "bader_charges_e": {"Sn1": 2.72, "F5": -0.68}}]}, "notes_on_the_results": {"doubts": ["In the surface with 2 acnac on its Sn atom and 2 F fewer the ligands come within 2.5 Å of their periodic images, so its energy is that of a crowded layer."]}, "run_times": ["r²SCAN+rVV10 relaxation in our DFT code, with the learned potential PET-MAD choosing the steps, 16 runs (151 to 184 atoms): 72 to 852 s each on 16 vCPUs (AMD EPYC, AMD EPYC 9755, Intel Xeon).", "r²SCAN+rVV10 single point in our DFT code, with a search for lower electronic states, 16 runs (151 to 184 atoms): 98 to 339 s each on 16 vCPUs (AMD EPYC, AMD EPYC 9755, Intel Xeon, Intel Xeon 6975P-C).", "search for low forms with the learned potential PET-MAD and D3(BJ), 7 runs (151 to 184 atoms): 2,344 to 7,592 s each on 16 vCPUs (AMD EPYC, Intel Xeon).", "search for low forms with the learned potential PET-MAD and D3(BJ) (156 atoms): 2,001 s on 32 vCPUs (Intel Xeon).", "rev-vdW-DF2 single point in our DFT code, with a search for lower electronic states, 5 runs (151 to 184 atoms): 67 to 197 s each on 16 vCPUs (AMD EPYC, AMD EPYC 9755, Intel Xeon).", "RPBE single point in our DFT code, with a search for lower electronic states, 5 runs (151 to 184 atoms): 55 to 159 s each on 16 vCPUs (AMD EPYC, AMD EPYC 9755, Intel Xeon).", "HSE06-D3(BJ) single point in our DFT code, with a search for lower electronic states (156 atoms): 15 s on one H200.", "ωB97M-V single point in our DFT code, with a search for lower electronic states (156 atoms): 35 s on one H200.", "HSE06-D3(BJ) single point in our DFT code, with a search for lower electronic states, 2 runs (170 to 184 atoms): 26 to 28 s each on one H100.", "search for a molecule's low forms with the learned potential OrbMol-v2, 4 runs (2 to 33 atoms): 13 to 328 s each on 8 vCPUs (AMD EPYC, Intel Xeon).", "r²SCAN+rVV10 relaxation of a molecule in our DFT code, with the learned potential OrbMol-v2 choosing the steps, 5 runs (2 to 33 atoms): 12 to 163 s each on 16 vCPUs (AMD EPYC, Intel Xeon).", "r²SCAN+rVV10 single point of a molecule in our DFT code, with a search for lower electronic states, 3 runs (2 to 16 atoms): 32 to 53 s each on 8 vCPUs (AMD EPYC).", "rev-vdW-DF2 single point of a molecule in our DFT code, with a search for lower electronic states, 3 runs (2 to 16 atoms): 18 to 33 s each on 8 vCPUs (AMD EPYC).", "RPBE single point of a molecule in our DFT code, with a search for lower electronic states, 3 runs (2 to 16 atoms): 9 to 18 s each on 8 vCPUs (AMD EPYC).", "HSE06-D3(BJ) single point of a molecule in our DFT code, with a search for lower electronic states, 2 runs (5 to 16 atoms): 10 to 19 s each on one H200.", "ωB97M-V single point of a molecule in our DFT code, with a search for lower electronic states, 2 runs (5 to 16 atoms): 13 to 20 s each on one H200.", "HSE06-D3(BJ) single point of a molecule in our DFT code, with a search for lower electronic states (2 atoms): 19 s on 8 vCPUs (AMD EPYC).", "ωB97M-V single point of a molecule in our DFT code, with a search for lower electronic states (2 atoms): 66 s on 8 vCPUs (AMD EPYC).", "HSE06-D3(BJ) single point in our DFT code, with a search for lower electronic states, 2 runs (151 atoms): 732 to 964 s each on 16 vCPUs (AMD EPYC, Intel Xeon).", "ωB97M-V single point in our DFT code, with a search for lower electronic states, 2 runs (151 atoms): 1,204 to 1,850 s each on 16 vCPUs (AMD EPYC, Intel Xeon).", "r²SCAN+rVV10 single point of a molecule in our DFT code, with a search for lower electronic states, 2 runs (33 atoms): 162 to 197 s each on 16 vCPUs (Intel Xeon).", "rev-vdW-DF2 single point of a molecule in our DFT code, with a search for lower electronic states (33 atoms): 64 s on 16 vCPUs (Intel Xeon).", "RPBE single point of a molecule in our DFT code, with a search for lower electronic states (33 atoms): 95 s on 16 vCPUs (Intel Xeon).", "HSE06-D3(BJ) single point of a molecule in our DFT code, with a search for lower electronic states (33 atoms): 13 s on one H100.", "ωB97M-V single point of a molecule in our DFT code, with a search for lower electronic states (33 atoms): 38 s on one H100."]}